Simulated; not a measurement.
{"formula": "Tl2NpPuSe4", "space_group": "P2/m", "property": "relaxed structure and formation energy", "method": {"name": "r²SCAN+rVV10", "program": "dft", "known_error": "On compounds of Pa to Cm in our tests, with or without rVV10, it missed over 50 measured formation enthalpies by 0.07 to 0.08 eV per atom and 147 volumes by 2.2% on average."}, "notes": ["A learned potential took the relaxation's first steps, and DFT finished it. No distortion of lower symmetry was looked for, except any that an order of spins or orbitals brings, so the crystal may be unstable against one.", "The hull is built from a list of measured and predicted phases of these elements, in the same method. Most of those were relaxed by a learned potential and then loosely by DFT, which in a few left the potential's cell as it was.", "In our tests the cohesive energies of Th to Cm missed by up to 1 eV per atom.", "Without spin–orbit coupling, which lowers free atoms of Tl, Pb, Bi and Po, the cohesive energy is too high.", "The density takes Pu's mass number as 244.", "A label such as Tl1 counts that element's sites, in the structure's order.", "Our list of phases has no other structure of this formula, so none was compared.", "A partly filled 5f shell has several states in r²SCAN, and a calculation can end in one that is up to 0.1 eV per atom above the lowest, with another gap and another ranking of the magnetic orders.", "The moments on neptunium and plutonium are the spins alone, without the orbital moment, which opposes the spin and is usually as large or larger. The real moments on neptunium and plutonium, and their order, may be quite different, or they may vanish. With five 5f electrons plutonium's real moment is about 1 μB at most, and with six it is zero, so a larger spin here doesn't mean a larger real moment.", "Neptunium and plutonium have no stable isotopes, so this crystal is radioactive.", "r²SCAN+rVV10 can choose the wrong magnetic order, or give one to a crystal that really has none."], "caution": "Some of these results are doubtful; see the notes after them.", "values": {"formation_energy_eV_per_atom": -1.387, "energy_above_hull_meV_per_atom": 0, "cohesive_energy_eV_per_atom": 4.4, "band_gap_eV": 0.48, "gap_is_direct": false, "least_direct_gap_eV": 0.77, "density_g_per_cm3": 8.35, "volume_Å3_per_atom": 29.96, "magnetic_order": "antiferromagnetic", "kind_of_order_is_decided_in_this_method": false, "net_moment_μB_per_formula_unit": 0.0, "dimensions_of_bonding": 3, "is_polar": false, "nearest_neighbours_Å": {"Np–Se": 2.93, "Pu–Se": 2.93, "Tl–Se": 3.31}, "neighbours": {"Tl1": "6 Se at 3.31 Å [TlSe₆ octahedron, angles 80 to 100°]", "Tl2": "6 Se at 3.31 Å [TlSe₆ octahedron, angles 80 to 100°]", "Np": "6 Se (4 at 2.93 and 2 at 2.94 Å) [NpSe₆ octahedron, angles 87 to 93°]", "Pu": "6 Se (4 at 2.93 and 2 at 2.94 Å) [PuSe₆ octahedron, angles 87 to 93°]", "Se1": "2 Np at 2.93 Å, 1 Pu at 2.94 Å and 3 Tl at 3.31 Å", "Se2": "2 Pu at 2.93 Å, 1 Np at 2.94 Å and 3 Tl at 3.31 Å"}, "lowest_mixture_of_other_formulas": [{"formula": "Tl3NpPu2Se6", "space_group": "C2/m", "share_of_atoms": 0.75, "formation_energy_eV_per_atom": -1.389, "structure_is_from": "Alexandria"}, {"formula": "TlNpSe2", "space_group": "R-3m", "share_of_atoms": 0.25, "formation_energy_eV_per_atom": -1.367, "structure_is_from": "OQMD"}], "energy_above_that_mixture_meV_per_atom": -3}, "structure": {"cell": {"a": 7.389, "b": 4.252, "c": 8.015, "beta": 107.89}, "sites": [["Tl", "1a", 0, 0, 0], ["Tl", "1e", 0.5, 0.5, 0], ["Np", "1f", 0, 0.5, 0.5], ["Pu", "1g", 0.5, 0, 0.5], ["Se", "2m", 0.2367, 0, 0.7097], ["Se", "2n", 0.264, 0.5, 0.2911]], "relaxed_in": "r²SCAN+rVV10", "before_relaxation": {"source": "a calculated one from the Alexandria database", "space_group": "P2/m", "cell": {"a": 7.333, "b": 4.233, "c": 8.099, "beta": 107.52}, "sites": [["Tl", "1a", 0, 0, 0], ["Tl", "1e", 0.5, 0.5, 0], ["Np", "1f", 0, 0.5, 0.5], ["Pu", "1g", 0.5, 0, 0.5], ["Se", "2m", 0.2311, 0, 0.7027], ["Se", "2n", 0.2625, 0.5, 0.2973]]}}, "notes_on_the_results": {"notes": ["Through its 6 Se, Tl1 shares edges with 6 Tl, 4 Np and 2 Pu, and corners with 6 Pu. Through its 6 Se, Tl2 shares edges with 6 Tl, 2 Np and 4 Pu, and corners with 6 Np. Through its 6 Se, Np shares edges with 6 Tl, 2 Np and 4 Pu, and corners with 6 Tl. Through its 6 Se, Pu shares edges with 6 Tl, 4 Np and 2 Pu, and corners with 6 Tl.", "The formation energy is relative to hcp Tl, α-Np, distorted δ-Pu (not its usual form, antiferromagnetic in r²SCAN+rVV10, unlike the real metal) and trigonal Se.", "The relaxed crystal is itself among the listed phases, one from Alexandria.", "The magnetic order is undecided, since the lowest states are too close to rank with confidence.", "The magnetic order is in doubt, since the runs that ranked the orders may have filled the orbitals differently.", "Its gap is called direct or indirect in the zone of the magnetic cell, which is twice as large as the crystal's primitive cell and folds its bands. r²SCAN puts the filled 5f levels of neptunium and plutonium too high and the empty ones too low, so the real gap may be much wider than r²SCAN's. The calculation leaves out spin–orbit coupling, which may narrow or close its gap. In our tests on 202 insulators with thallium, it took 0.15 eV off the gap in the median, and up to 1.0.", "A further run with spin–orbit coupling isn't counted, since we couldn't show that it has the same state of the electrons.", "The electrons can settle in several states here, whose bands differ. The runs for the bands were checked against the state that gives the energy, by their energy and their gap on its k-mesh.", "A further start on the same structure and k-points, with the DFT code's light search for a lower state, ended at the same energy. That search tries few states, and is no full test of this one's stability, so there may be a lower one, with other bands."]}, "run_times": {"relaxation_and_ground_state": ["The learned potential PET-OMat, first guess at the structure, which DFT may not use (8 atoms): 7 s on 4 vCPUs (Intel Xeon).", "r²SCAN+rVV10 single point, 5 runs (8 atoms, spin-polarised): from 50 s to 4.7 min (both of those: 80 k-points, light settings) on 4 vCPUs, summing to 17 min.", "r²SCAN+rVV10 single point, 10 runs (spin-polarised): from 37 s (16 atoms, 40 k-points, light settings) to 11 min (32 atoms, 24 k-points, light settings) on 16 vCPUs, summing to 28 min.", "r²SCAN+rVV10 relaxation, with its SCF unconverged, 2 runs (80 k-points, spin-polarised): 67 s (8 atoms) and 5.4 min (16 atoms, 3 steps) on 16 vCPUs (AMD EPYC).", "r²SCAN+rVV10 relaxation, 4 runs (spin-polarised): from 2.2 min (8 atoms, 168 k-points, 4 steps) to 8.4 min (16 atoms, 40 k-points, 4 steps) on 16 vCPUs, summing to 19 min.", "r²SCAN+rVV10 relaxation, 2 runs (16 atoms, 80 k-points, spin-polarised): 6.2 min (2 steps) and 11 min (4 steps) on 32 vCPUs (Intel Xeon).", "r²SCAN+rVV10 single point with band energies, 6 runs (16 atoms, spin-polarised): from 3.1 min (30 k-points, bands at 12 k-points) to 32 min (80 k-points, bands at 113 k-points) on 16 vCPUs, summing to 76 min.", "r²SCAN+rVV10+SOC single point with band energies (16 atoms, 30 k-points, bands at 12 k-points): 19 min on 16 vCPUs (Intel Xeon).", "r²SCAN+rVV10 single point with a light search for a lower state (16 atoms, 80 k-points, spin-polarised): 15 min on 16 vCPUs (Intel Xeon).", "Together these used 54 vCPU-hours."]}}